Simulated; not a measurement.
{"formula": "BaNi2Sb2", "space_group": "I4/mmm", "property": "Mössbauer parameters", "of": {"nucleus": "121Sb"}, "method": {"name": "r²SCAN", "program": "dft", "known_error": "In our tests its isomer shifts missed 16 measured ones by 0.5 mm/s on average, and its quadrupole couplings missed 83 measured ones of various elements, three of them Sb's, by 10% in the median."}, "notes": ["The parameters are for atoms at rest. Velocities are for the γ ray of 37.13 keV. The coupling is eQVzz, for the ground level's tabulated quadrupole moment Q of −543 mb (Stone, IAEA, INDC(NDS)-0833, 2021).", "The isomer shift is against InSb, from the density at the nucleus by a straight line that is fitted to the measured shifts of 16 sites. In our tests that line put InSb itself at +0.47 mm/s, and not at zero. How well it ranks similar crystals hasn't been tested.", "Spin–orbit coupling is left out, which can move the gradients at and beside Sb. In our tests it moved some heavy elements' by next to nothing, and Bi's in Bi₂Se₃ by over half."], "structure": {"cell": {"a": 4.51, "c": 11.284}, "sites": [["Ba", "2a", 0, 0, 0], ["Ni", "4d", 0, 0.5, 0.25], ["Sb", "4e", 0, 0, 0.3512]], "relaxed_in": "r²SCAN", "starting_structure": "a calculated one from the Open Quantum Materials Database"}, "values": {"sites": {"Sb": {"isomer_shift_mm_per_s": 0.83, "quadrupole_coupling_mm_per_s": -8.61, "Vzz_1e21_V_per_m2": 19.6, "asymmetry": 0, "Vzz_axis": "along c"}}}, "ground_state": {"method": "r²SCAN", "program": "dft", "energy_above_hull_meV_per_atom": 20, "magnetic_order": "none"}, "notes_on_the_results": {"notes": ["By Löwdin's projections, Sb's valence shell holds 1.60 s and 3.66 p electrons, of which the p orbital along the axis of Vzz holds 1.10 electrons, and the two across it 1.28 each on average. These counts move charge from anions to cations, so they compare only between sites with like neighbours, and to about 0.03 electron. In our tests an imbalance of under 0.2 electron followed the gradient poorly. In a few test crystals an s electron was worth about −19 mm/s of shift, and a p electron +1.", "The remaining notes are on the crystal's structure and ground state.", "The crystal lies 20 meV per atom above another structure of this formula, one built by analogy with a form of BaNi₂As₂, in space group C2/m."]}, "run_times": {"this_property": ["r²SCAN single point with electric field gradients (5 atoms, 3,888 k-points): 11 s on 16 vCPUs (AMD EPYC).", "r²SCAN single point with electric field gradients (5 atoms, 1,600 k-points): 16 s on 4 vCPUs (AMD EPYC).", "r²SCAN single point (5 atoms, 864 k-points): 15 s on 4 vCPUs (AMD EPYC).", "Together these used 5.0 vCPU-minutes."]}}